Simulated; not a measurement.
{"formula": "Ge2SiO6", "space_group": "C2/c", "property": "point defect", "of": {"defect": "Al on Si's site"}, "method": {"name": "HSE06 supercell at one k-point, with the atoms held where r²SCAN left them after a search in PBEsol, and corrected for its size", "program": "VASP 6.6.1, with our DFT code for the band gap and the permittivities, and pydefect 0.10.1 for the correction", "known_error": "Only two deep acceptors' levels were checked, which were 0.06 and 0.13 eV deeper than measured; it binds localised holes less deeply than our study in r²SCAN, by up to 2 eV in the widest gaps."}, "notes": ["Charges from +1 to −1 were calculated, in a supercell of 72 atoms whose images lie 10.6 Å apart. There, at one mean-value k-point, away from Γ, VASP relaxed eight defect structures with PBEsol, and then, with r²SCAN, the best at each charge that the defect held. A relaxation stops, often at its first step in the second functional, once it is predicted to gain under 4 meV more in the first or 8 meV in the second, and that gain is counted. One that runs out of steps may have up to 50 meV left. The size correction (after Kumagai and Oba) uses a static permittivity of 4.0 to 5.1 by axis.", "Only the nearest neighbours are listed, so longer bonds may be left out.", "The remaining notes are on the crystal's structure and ground state.", "The crystal's structure is within 0.1 Å of space group Ibam.", "The gap in r²SCAN is typically 20 to 30% too narrow, by our tests."], "caution": "Some of these results are doubtful; see the notes after them.", "structure": {"cell": {"a": 10.689, "b": 11.198, "c": 5.162, "beta": 118.77}, "sites": [["Ge", "8f", 0.2495, 0.0839, 0.378], ["Si", "4e", 0, 0.2509, 0.25], ["O", "8f", 0.0983, 0.3329, 0.537], ["O", "8f", 0.0989, 0.169, 0.1604], ["O", "8f", 0.2485, 0.0496, 0.7076]], "relaxed_in": "r²SCAN", "starting_structure": "a calculated one from the Alexandria database"}, "values": {"host_band_gap_eV": 5.9, "stable_charges": [0, -1], "further_charges_may_be_stable": true, "transition_levels": [{"charges": "0/-1", "above_valence_band_eV": 1.45, "below_conduction_band_eV": 4.46}]}, "ground_state": {"method": "r²SCAN", "program": "our DFT code", "energy_above_hull_meV_per_atom": 76, "magnetic_order": "none"}, "notes_on_the_results": {"notes": ["VASP then ran HSE06 on two of the defect's structures and on the perfect cell, with the atoms held. Those are the states that were stable in r²SCAN or might become so, and the hybrid hasn't tested any other charge. The valence-band top is the perfect cell's highest level, moved by r²SCAN's step from its k-point to the true top, and the gap of 5.9 eV is HSE06's by our DFT code.", "As the Fermi level rises through the gap, the defect's charge goes from 0 to −1. (0/−1) lies 1.45 eV above the valence-band top and 4.46 eV below the conduction-band bottom. No positive state was found to be stable in the gap (but no starting structure put a second hole into the first one's distortion).", "Counting from the valence-band top, the study from r²SCAN's energies, in the same gap, has (0/−1) at 2.37 eV. That study's energy at a charge of 0 isn't plain r²SCAN's, whose self-interaction tends to spread a carrier. The trapped hole's energy is taken from its orbital, as calculated in the same structure without that carrier.", "At a charge of −1, it has 4 O at 1.74 Å, where Si had 4 O at 1.63 Å. At a charge of 0, with one unpaired electron and 93% of the atoms' spin on two O, it has 4 O at 1.71 to 1.82 Å, where Si had 4 O at 1.63 Å.", "With self-interaction taken out, the study in r²SCAN traps a hole 2.37 eV from the valence-band top, at a charge of 0. Methods can differ by half an eV or more on such a carrier, even on one structure.", "HSE06 often makes so wide a gap too narrow, by a few tenths of an eV or, in the widest, by over 2 eV, so levels may lie further from one edge or both than is given, and one just inside the true gap may be missed."]}, "run_times": {"this_property": ["Our DFT code, r²SCAN single point, 2 runs (18 atoms): 11 s (45 k-points) and 33 s (144 k-points) on 4 vCPUs (Intel Xeon).", "Our DFT code, HSE06 single point with band energies (18 atoms, 18 k-points, bands at 1 k-point): 44 s on 16 vCPUs (AMD EPYC).", "Our DFT code, r²SCAN single point with band energies (18 atoms, 81 k-points, bands at 4 k-points): 22 s on 4 vCPUs (Intel Xeon Platinum 8488C).", "Our DFT code, r²SCAN DFPT Γ-point phonons, permittivity and Born charges with their ground state (18 atoms, 45 k-points, further k-points of its own for the field's response): 25 s on 16 vCPUs (AMD EPYC).", "pydefect, finite-size charge corrections, 16 runs: 2 to 5 s each on 4 vCPUs, summing to 54 s.", "Its runs, timed or not, include those on the perfect crystal, and the semilocal search for the defect's structures."]}}